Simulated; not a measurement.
{"formula": "BaLa2PtTe5", "space_group": "P4/mbm", "property": "relaxed structure and formation energy", "method": {"name": "r²SCAN+rVV10", "program": "our DFT code"}, "notes": ["A learned potential took the relaxation's first steps, and DFT finished it. No distortion of lower symmetry was looked for, except any that an order of spins or orbitals brings, so the crystal may be unstable against one.", "The values with spin–orbit coupling rest on a further run, with no atom moved. All the others leave it out. In our tests on six compounds, our DFT code and VASP differed by 0.01 eV per atom on average in the coupling's effect on the formation energy.", "The hull is built from a list of measured and predicted phases of these elements, in the same method. Most of those were relaxed by a learned potential and then loosely by DFT, which in a few left the potential's cell as it was.", "In our tests the cohesive energies of 22 transition metals missed by 0.4 eV per atom on average, and a compound carries its elements' errors in proportion.", "A label such as Te1 counts that element's sites, in the structure's order.", "The formation energy is relative to bcc Ba, double hcp La, fcc Pt and trigonal Te.", "Our list of phases has no other structure of this formula, so none was compared.", "Without spin–orbit coupling, a narrow gap in r²SCAN+rVV10 of a compound of Sb, Te, Hg or Tl can be too wide as well as too narrow."], "caution": "Some of these results are doubtful; see the notes after them.", "values": {"formation_energy_eV_per_atom": -1.498, "energy_above_hull_meV_per_atom": 110, "cohesive_energy_eV_per_atom": 4.76, "band_gap_eV": 0.44, "gap_is_direct": false, "least_direct_gap_eV": 0.46, "density_g_per_cm3": 6.93, "volume_Å3_per_atom": 33.21, "magnetic_order": "none", "formation_energy_with_spin_orbit_eV_per_atom": -1.48, "band_gap_with_spin_orbit_eV": 0.43, "least_direct_gap_with_spin_orbit_eV": 0.46, "dimensions_of_bonding": 3, "is_polar": false, "nearest_neighbours_Å": {"Pt–Te": 2.59, "La–Te": 3.2, "Ba–Te": 3.81}, "neighbours": {"Ba": "10 Te (8 at 3.81 and 2 at 3.95 Å)", "La": "8 Te (2 at 3.20, 2 at 3.28 and 4 at 3.37 Å) and 1 La at 3.86 Å", "Pt": "4 Te at 2.59 Å [PtTe₄ square]", "Te1": "4 La at 3.28 Å and 2 Ba at 3.95 Å", "Te2": "1 Pt at 2.59 Å, 3 La (1 at 3.20 and 2 at 3.37 Å) and 2 Ba at 3.81 Å"}, "lowest_mixture_of_other_formulas": [{"formula": "BaLa2Te4", "space_group": "I-42d", "share_of_atoms": 0.762, "formation_energy_eV_per_atom": -1.958, "structure_is_by_analogy": true}, {"formula": "Pt3Te4", "space_group": "R-3m", "share_of_atoms": 0.206, "formation_energy_eV_per_atom": -0.408, "structure_is_from": "the Materials Project"}, {"formula": "LaPt5", "space_group": "P6/mmm", "share_of_atoms": 0.027, "formation_energy_eV_per_atom": -0.805, "structure_is_from": "the Materials Project"}, {"formula": "BaTe", "space_group": "Fm-3m", "share_of_atoms": 0.004, "formation_energy_eV_per_atom": -2.114, "structure_is_from": "the Materials Project"}], "energy_above_that_mixture_meV_per_atom": 110}, "structure": {"cell": {"a": 8.7, "c": 7.898}, "sites": [["Ba", "2a", 0, 0, 0], ["La", "4h", 0.157, 0.657, 0.5], ["Pt", "2d", 0, 0.5, 0], ["Te", "2b", 0, 0, 0.5], ["Te", "8k", 0.3537, 0.8537, 0.2351]], "relaxed_in": "r²SCAN+rVV10", "before_relaxation": {"source": "a calculated one from the Open Quantum Materials Database", "space_group": "P4/mbm", "cell": {"a": 8.742, "c": 7.949}, "sites": [["Ba", "2a", 0, 0, 0], ["La", "4h", 0.157, 0.657, 0.5], ["Pt", "2d", 0, 0.5, 0], ["Te", "2b", 0, 0, 0.5], ["Te", "8k", 0.3544, 0.8544, 0.2372]]}}, "notes_on_the_results": {"notes": ["With a gap as narrow as this crystal's, r²SCAN+rVV10 can put the wrong valley lowest, as it does in Ge.", "Through its 10 Te, Ba shares faces with 8 La, edges with 4 Ba and 4 Pt, and corners with 2 Ba and 8 La. Through its 8 Te, La shares faces with 4 Ba and 5 La, edges with 2 Pt, and corners with 4 Ba, 2 La and 2 Pt. Through its 4 Te, Pt shares edges with 4 Ba and 4 La, and corners with 4 La.", "No moments survive from a start with parallel spins.", "The band gap is indirect, from Z to Γ. The least direct gap lies at Γ.", "Spin–orbit coupling changes the gap by at most a third, and on average narrows the direct gaps by under a third of the least one, so the bands are taken not to be inverted by it."], "on_the_method": {"known_error": "On compounds with a large volume per atom in our tests, it missed measured formation enthalpies by 0.06 eV per atom and volumes by 1.7% on average. Its competing phases and elements may have used any of our builds. Put on one zero, their energies agreed within 0.13 meV per atom in nine of ten, but about one magnetic run in fifty ended in another state."}}, "run_times": {"relaxation_and_ground_state": ["The learned potential PET-MAD, first guess at the structure, which DFT may not use (18 atoms): 16 s on 4 vCPUs (AMD EPYC).", "Our DFT code, r²SCAN+rVV10 single point, 3 runs (18 atoms): from 10 s (24 k-points) to 19 s (72 k-points) on 4 vCPUs (AMD EPYC), summing to 47 s.", "Our DFT code, r²SCAN+rVV10 single point (18 atoms, 128 k-points): 10 s on 16 vCPUs (AMD EPYC).", "Our DFT code, r²SCAN+rVV10 relaxation (18 atoms, 36 k-points, 6 steps): 8 s on 16 vCPUs (AMD EPYC).", "Our DFT code, r²SCAN+rVV10 single point with band energies, 2 runs (18 atoms, 36 k-points): 6 s (bands at 13 k-points) and 13 s (bands at 43 k-points) on 16 vCPUs (AMD EPYC).", "Our DFT code, r²SCAN+rVV10+SOC single point with band energies, 2 runs (18 atoms, 24 k-points): 18 s (with a search for the band edges over many further k-points) and 34 s (bands at 12 k-points) on 16 vCPUs.", "Together these used 28 vCPU-minutes."]}}